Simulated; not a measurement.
{"formula": "Pt6AuIn", "space_group": "P4/mmm", "property": "electric field gradients and quadrupole couplings", "method": {"name": "r²SCAN", "program": "dft", "known_error": "In our tests on 74 crystals, 83 quadrupole couplings of various elements lay typically 10% from the measured ones, and within 25% four times in five, though small ones can be far off."}, "notes": ["Spin–orbit coupling is left out, which can move the gradients at and beside Pt, Au and In. In our tests it moved some heavy elements' by next to nothing, and Bi's in Bi₂Se₃ by over half."], "caution": "Some of these results are doubtful; see the notes after them.", "values": {"sites": null}, "structure": {"cell": {"a": 3.99, "c": 8.032}, "sites": [["Pt", "1a", 0, 0, 0], ["Pt", "1b", 0, 0, 0.5], ["Pt", "4i", 0, 0.5, 0.2507], ["Au", "1c", 0.5, 0.5, 0], ["In", "1d", 0.5, 0.5, 0.5]], "relaxed_in": "r²SCAN", "starting_structure": "a calculated one from the Alexandria database"}, "ground_state": {"method": "r²SCAN", "program": "dft", "energy_above_hull_meV_per_atom": 36, "magnetic_order": "none"}, "notes_on_the_results": {"notes": ["The gradients are for atoms at rest. Vzz is the tensor's principal value of largest size, in 10²¹ V/m², and η its asymmetry. C_Q is the size of eQVzz/h, for ¹⁹⁷Au, which has spin 3/2 and Q = +547 mb (Stone, IAEA, INDC(NDS)-0833, 2021). A site's number counts its element's sites in the structure's order. None is given as a value, since a gradient at Au didn't settle.", "The gradient at Au didn't settle, since its Vzz of about +0.23 changes by 0.41 on a coarser mesh of k-points.", "Vzz at other sites: Pt1 +0.15, Pt2 −13.1, Pt3 −6.96, In −1.66. Vzz at Pt1 is unsure, since it changes much with the k-points.", "At another element's site that isn't called unsure, a coarser mesh of k-points may change the gradient by up to a quarter, or by 0.04 × 10²¹ V/m² where it is small."]}, "run_times": {"this_property": ["r²SCAN single point with electric field gradients (8 atoms, 3,150 k-points, 800 eV cutoff): 44 s on 16 vCPUs (Intel Xeon).", "r²SCAN single point with electric field gradients (8 atoms, 1,440 k-points, 800 eV cutoff): 99 s on 4 vCPUs (Intel Xeon).", "Together these used 18 vCPU-minutes."]}}